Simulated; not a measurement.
{"formula": "Pb3O2(SO4)", "space_group": "Cmcm", "property": "large polarons", "method": {"name": "r²SCAN+rVV10, by Fröhlich's model and Feynman's solution of it, from the band masses, the Born charges and the vibrations at Γ, with the response to a field in r²SCAN", "program": "dft", "known_error": "In our tests on six simple semiconductors and halides, the electrons' coupling lay within 20% of the value that follows from measurements in five (listed by Devreese, arXiv:cond-mat/0004497) and was half of it in CuCl (whose measured phonon we took from memory), and holes, edges of d or f bands and compounds of Pb, Bi or Po weren't tested."}, "notes": ["Spin–orbit coupling is left out. Where an edge is made of the levels of Pb, other than s levels, it can change that carrier's mass severalfold, and the other values change with the mass.", "Masses are in electron masses, at the polar phonons' energy from each band edge, and α is the Fröhlich coupling. The model leaves out short-range forces, which can trap a carrier whatever its α.", "Here k is in the reciprocal vectors of the cell that is given.", "The remaining notes are on the crystal's structure and ground state.", "The gap in r²SCAN+rVV10 is typically 20 to 30% too narrow, by our tests.", "With spin–orbit coupling a gap in r²SCAN+rVV10 is usually too narrow, so it needn't be nearer the real one than the gap without."], "caution": "Some of these results are doubtful; see the notes after them.", "values": {"electron_frohlich_coupling": null, "electron_polaron_binding_meV": null, "electron_polaron_mass_m_e": null, "hole_frohlich_coupling": null, "hole_polaron_binding_meV": null, "hole_polaron_mass_m_e": null, "mean_longitudinal_polar_phonon_meV": null}, "structure": {"cell": {"a": 10.247, "b": 11.634, "c": 5.872}, "sites": [["Pb", "4c", 0, 0.1067, 0.25], ["Pb", "8g", 0.2439, 0.3949, 0.25], ["S", "4c", 0, 0.6363, 0.25], ["O", "8e", 0.1418, 0, 0], ["O", "8f", 0, 0.2922, 0.5434], ["O", "8g", 0.1197, 0.5635, 0.25]], "relaxed_in": "r²SCAN+rVV10", "starting_structure": "a calculated one from the Materials Project"}, "ground_state": {"method": "r²SCAN+rVV10", "program": "dft", "energy_above_hull_meV_per_atom": 49, "magnetic_order": "none"}, "notes_on_the_results": {"notes": ["A vibration at Γ is imaginary, at 105i cm⁻¹, so the crystal would distort. That vibration's kinetic energy is 99% O.", "ε∞ is 3.93. What follows is for the undistorted crystal, and leaves out any vibration that stays imaginary with the long wave's own field. By the others, 1/ε∞ − 1/ε₀, as a mean over directions, is 0.205. The longitudinal polar modes that screen most lie between 7 and 139 meV. One mean stands for them only roughly. Of all this, only ε∞ counts as a value.", "Electrons, at the zone-boundary point k = (0, 1, 0): the conductivity mass is 0.79, and α uses ⟨√m⟩² = 0.85. Summed over the polar modes, α is 4.33, and with a mean phonon of 32 meV the length √(ħ/2mω) is 11.9 Å. The polaron is bound by 145 meV, and its mass is 2.7. By direction and band, the masses run from about 0.52 to 1.8 or more, so one mass stands for them only roughly. None of these numbers for the electrons counts as a value, since the crystal would distort.", "Holes, at a point near k = (0, 0, 0.33): the conductivity mass is 3.4, and α uses ⟨√m⟩² = 3.8. Summed over the polar modes, α is 9.03, and with a mean phonon of 32 meV the length √(ħ/2mω) is 5.6 Å. The polaron is bound by 370 meV, and its mass is 580. With the band's anisotropy, the coupling is taken to add to the polaron's mass as α = 10.83 would in a round band. By direction and band, the masses run from about 1.8 to 6.4 or more, so one mass stands for them only roughly. The polaron's binding and mass are unsure, since so strongly coupled a carrier may well trap itself and hop, which a large polaron's model doesn't describe. At 0.54 Å⁻¹ from this edge the band is still within 0.04 eV of it, where even the heaviest fitted mass would put it 0.17 eV away. So the band is flatter along that way than the model takes it to be, or has another valley there, and these carriers' values are rough. None of these numbers for the holes counts as a value, since the crystal would distort.", "The remaining notes are on the crystal's structure and ground state.", "Another structure of this formula, a measured one (COD 8103588) in space group P2_1/m, lies 44 meV per atom below the crystal."]}, "run_times": {"this_property": ["r²SCAN+rVV10 finite-difference Γ-point phonons with their ground state (20 atoms, 32 k-points): 2.9 min on 16 vCPUs (Intel Xeon).", "r²SCAN DFPT permittivity and Born charges with their ground state (20 atoms, 32 k-points, further k-points of its own for the field's response): 20 s on 16 vCPUs (Intel Xeon).", "r²SCAN+rVV10 single point with band energies, 2 runs (20 atoms, 32 k-points): 12 s (bands at 106 k-points) and 15 s (bands at 56 k-points) on 16 vCPUs.", "r²SCAN+rVV10 single point with band energies (20 atoms, 32 k-points, bands at 1 k-point): 15 s on 4 vCPUs (Intel Xeon).", "Together these used 60 vCPU-minutes."]}}